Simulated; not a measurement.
{"formula": "Sr2MgZn4Ge3", "space_group": "P-4m2", "property": "optical response and colour of a metal", "method": {"name": "r²SCAN", "program": "dft", "known_error": "In our tests on 21 metals, its reflectance near 633 nm missed the measured one by 4 percentage points in the median, but by 19 to 28 in copper, TiN and AuAl₂, and in an earlier test by 38 in VN."}, "notes": ["The spectrum is that of independent particles, without local fields or spin–orbit coupling. The free electrons' damping isn't calculated, but taken as 0.1 eV. The transitions between bands are smeared by 0.1 eV, and their lifetimes, which would smooth peaks and dips, are left out.", "A reflectance is a flat surface's at normal incidence, and the colour is that of its mirror reflection in daylight. They and ε are means over polarisations. The film is free-standing and has that mean ε, and the sunlight is AM1.5G. The sphere is far smaller than the wavelength, and a value for a range is a mean over photon energy.", "The lowest plasmon is taken as the first energy at which ε₁ rises through zero with an ε₂ under 2, or under 5 if that zero is sharp. The strongest peak of energy loss can lie far higher. Over 8 eV ε₁ often grazes zero, so the plasmon can be many eV wide, and another zero could have counted. Its energy hasn't been tested against measurement."], "values": {"unscreened_plasma_energy_of_free_electrons_eV": 3.52, "least_unscreened_plasma_energy_over_polarisations_eV": 1.53, "polarisation_of_plasmon_and_onset": "across c", "lowest_plasmon_eV": 12.86, "interband_onset_eV": null, "reflectance_percent": {"450 nm": 51, "550 nm": 51, "633 nm": 52, "650 nm": 52}, "permittivity_at_633_nm": {"ε1": 6.0, "ε2": 23}, "interband_ε2": {"0.5 eV": 17, "0.75 eV": 14, "1 eV": 20, "1.25 eV": 15, "1.5 eV": 20, "2 eV": 22, "3 eV": 19, "5 eV": 5.8}, "colour_CIELAB": {"L*": 77, "a*": 1, "b*": -1, "C*": 1}, "sunlight_absorbed_by_an_opaque_piece_percent": 48, "daylight_through_a_10_nm_film_percent": 21, "width_of_hyperbolic_range_eV": 0.52, "absorption_of_a_small_sphere_in_water_um2_per_um3": {"400 to 700 nm": 11, "700 to 1350 nm": 5.7}, "mean_interband_ε2_from_800_to_2500_nm": 17}, "structure": {"cell": {"a": 4.301, "c": 11.121}, "sites": [["Sr", "2g", 0, 0.5, 0.2631], ["Mg", "1a", 0, 0, 0], ["Zn", "1c", 0.5, 0.5, 0.5], ["Zn", "1d", 0, 0, 0.5], ["Zn", "2g", 0, 0.5, 0.8572], ["Ge", "1b", 0.5, 0.5, 0], ["Ge", "2g", 0, 0.5, 0.6312]], "relaxed_in": "r²SCAN", "starting_structure": "a calculated one from the Alexandria database"}, "ground_state": {"method": "r²SCAN", "program": "dft", "energy_above_hull_meV_per_atom": 50, "magnetic_order": "none"}, "notes_on_the_results": {"notes": ["The free electrons' plasma energy is 3.52 eV (4.2 across c and 1.5 along c). The plasmon is given for light polarised across c, where the crystal conducts best. That polarisation's ε₁ first rises through zero at 1.06 eV, but with an ε₂ of 9.1 that is too damped to count as a plasmon. The lowest zero that is sharp, or has little loss, is the plasmon at 12.86 eV.", "Up to 8 eV, the mean ε₂ of the transitions between bands has a local peak of 23 at 1.8 eV. For light polarised across c, the ε₂ of the transitions between bands is already over 1 at 0.3 eV, the lowest energy that is looked at, so no onset is given. A clear window, in which it stays under 1 just above the plasmon, is looked for only where the plasmon lies under 5 eV.", "At 633 nm, depending on the polarisation, it reflects 50% across c and 57% along c, a contrast of 7 points.", "Between 0.5 and 5 eV, a small sphere of it in water absorbs with its most prominent peak at 1.05 eV, where its cross-section for each volume is 8.1 μm² per μm³ and ε is −0.62 + 9.3i for the polarisation that absorbs most. By 5 eV that cross-section has risen further, to 86. The sphere's plasmon needs ε₁ near −3.5 and a small ε₂.", "From 0.33 eV to 0.85 eV the crystal is hyperbolic: ε₁ is negative for one polarisation and positive for another, and in both larger in size than ε₂. The loss matters least at 0.64 eV, where ε is −37 + 16i across c and 39 + 20i along c. Its lower end is set by the positive ε₁, and just beyond it ε is 21 + 22i along c. Its upper end is set by the negative ε₁, and just beyond it ε is −9.7 + 10i across c."]}, "run_times": {"this_property": ["r²SCAN single point with independent-particle optics (10 atoms, 294 k-points, 147-point k-mesh for the optics, 130 bands, k·p interpolation between the k-points): 95 s on 4 vCPUs (AMD EPYC)."]}}